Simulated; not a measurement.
{"material": "amorphous Ge₇S₈₅Te₈", "family": "selector and phase-change alloys", "design": {"base": "S", "second": "Te", "second_percent": 8, "third": "Ge", "third_percent": 7, "fourth": null, "fourth_percent": 0}, "nominal_atomic_percent": {"Ge": 7.0, "S": 85.0, "Te": 8.0}, "method": "A learned potential (a NEP) cooled 6 melts of about 100 atoms (starting temperature 1200 K) at 0.7 K/ps, under 0.3 GPa, and another, PET-MAD, annealed them. r²SCAN+rVV10 then relaxed each glass's atoms and volume at 0 K. The melts were cooled under a load, which was chosen to bring six trial glasses near their measured densities. So fast a quench leaves more disorder than a real glass has, and the composition may really crystallise or unmix. VASP then calculated the cells in r²SCAN+rVV10 at one k-point, without spin. A cell counts as relaxed if no force is over 0.15 eV/Å. A learned potential proposes how the ions follow a strain or a field, and directions in which it slides are pinned. That can leave one cell's modulus a fifth too high. The moduli are Voigt's averages, an upper bound. Neighbours are counted within 0.4 Å of the sum of their covalent radii but not across four-membered rings, and their means are over the atoms. The mean bond length averages each kind of bond's median. The formation energy is from the elements' crystals and molecules, whose runs had their own cutoff and k-meshes, with no correction. The electrons' responses are plain r²SCAN's. The spectrum is of independent electrons on a finer mesh, with the empty bands raised by HSE06's shift. Tauc's line is fitted where α is 100,000 to 400,000 per cm. The index is at 1550 nm, from that spectrum alone. The index leaves out the defects' absorption, below the Tauc gap or under 0.25 eV in r²SCAN. A nearly gapless cell's index can be a fifth from the others'.", "check_against_measurements": {"summary": "Against measurements on chalcogenide films and glasses, this method's mean error, and its root-mean-square error in a change, were: density 3% low and 4% (32 cases, and 1 with no value); Young's modulus 14% low and 20% (32 cases); index 7% high and 11% (18 cases); dielectric constant κ 4% high and 24% (8 cases, and 2 with no value); Tauc gap 22% low and 29% (27 cases). Over amorphous materials of all sorts, they were 1% high and 2% for 50 bond lengths, and 1% high and 13% for 53 coordination numbers. Between like materials the Tauc gap did no better than predicting no change. There were too few cases to judge dielectric constant κ. No formation energy or thermal conductivity was compared.", "properties": {"density": {"bar": "met", "least_change_taken_as_resolved": "10%"}, "Young's modulus": {"bar": "missed, with an error in a change of 20%, against a bar of 13% and 44% for predicting no change", "least_change_taken_as_resolved": "22%"}, "refractive index": {"bar": "missed, with an error in a change of 11%, against a bar of 3.5% and 22% for predicting no change", "least_change_taken_as_resolved": "13%"}, "mean bond length": {"bar": "missed, with an error in a change of 2.7% among films, against a bar of 2% and 22% for predicting no change", "least_change_taken_as_resolved": "4%"}, "mean coordination number": {"bar": "missed, with an error in a change of 13% (15% among films), against a bar of 10% and 69% for predicting no change", "least_change_taken_as_resolved": "17%"}}, "failed": {"Tauc gap, between like materials": "an error in a change of 29%, against a bar of 9% and 24% for predicting no change"}}, "remarks": ["Tauc's line is fitted to the cells' mean r²SCAN spectrum of independent electrons, raised by that much, where α is 100,000 to 400,000 cm⁻¹."], "density_g_per_cm3": {"mean": 2.526, "standard_error": 0.023, "cells": 6}, "youngs_modulus_gpa": {"mean": 10.453, "standard_error": 0.701, "cells": 6}, "refractive_index": {"mean": 2.202, "standard_error": 0.012, "cells": 4}, "static_dielectric_constant": {"mean": 5.626, "standard_error": 0.095, "cells": 3}, "tauc_gap_ev": {"mean": 1.981, "standard_error": 0.049, "cells": 4}, "mean_coordination": {"mean": 2.163, "standard_error": 0.012, "cells": 6}, "mean_bond_length_angstrom": {"mean": 2.174, "standard_error": 0.004, "cells": 6}, "formation_energy_ev_per_atom": {"mean": 0.025, "standard_error": 0.004, "cells": 6}, "reuss_lower_bound_on_youngs_modulus_gpa": 8.614, "neighbours": {"Ge": {"S": {"number": 4.024, "median_distance_angstrom": 2.252}}, "S": {"Ge": {"number": 0.331, "median_distance_angstrom": 2.252}, "S": {"number": 1.475, "median_distance_angstrom": 2.054}, "Te": {"number": 0.188, "median_distance_angstrom": 2.461}}, "Te": {"S": {"number": 2.0, "median_distance_angstrom": 2.461}, "Te": {"number": 0.333, "median_distance_angstrom": 2.725}}}, "spectrum": {"note": "Near and below the gap it includes the defect states that so fast a quench leaves.", "photon_energy_ev": [1.0, 1.5, 2.0, 2.5, 3.0, 3.5, 4.0, 4.5, 5.0], "epsilon_2": [0.149, 0.231, 0.115, 0.794, 2.224, 3.873, 4.677, 4.945, 4.791]}, "notes_on_the_results": {"remarks": ["Cell 4 gave no ions' response. The learned potential, which proposes the ions' moves, kept sliding into other minima.", "HSE06's highest filled and lowest empty levels at Γ, which may be a defect's, lie 2.06, 2.24, 1.76, 0.67 eV apart in the cells. It puts the six levels on each side of the gap 0.65 eV further apart, on average, than r²SCAN does.", "The cells' own indices are 2.217, 2.166, 2.217, 2.210, and those cells' mean density is 2.509 g/cm³."]}, "run_times": ["melt and quench on a learned NEP in LAMMPS, and an anneal on PET-MAD-S 1.6, 6 runs (100 atoms): 1,304 to 2,465 s each on 4 vCPUs (AMD EPYC).", "r²SCAN+rVV10 relaxation in VASP, 6 runs (100 atoms): 439 to 5,824 s each on 16 vCPUs (AMD EPYC, Intel Xeon).", "r²SCAN response to a field in VASP, 4 runs (100 atoms): 1,676 to 4,595 s each on 16 vCPUs (AMD EPYC, Intel Xeon).", "r²SCAN+rVV10 force constants in VASP, 3 runs (100 atoms): 639 to 868 s each on 16 vCPUs (AMD EPYC).", "r²SCAN+rVV10 elastic constants in VASP, 6 runs (100 atoms): 1,144 to 2,323 s each on 16 vCPUs (AMD EPYC, Intel Xeon).", "HSE06 levels in VASP, 4 runs (100 atoms): 177 to 220 s each on 16 vCPUs (AMD EPYC, Intel Xeon).", "r²SCAN optical spectrum in VASP, 4 runs (100 atoms): 387 to 641 s each on 16 vCPUs (AMD EPYC, Intel Xeon).", "r²SCAN+rVV10 force constants in VASP, with no result: 244 s on 16 vCPUs (Intel Xeon)."]}